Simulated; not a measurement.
{"formula": "Sr2CePaAs4", "space_group": "P2/m", "property": "band gap", "method": {"name": "HSE06, without phonons or spin–orbit coupling", "program": "dft", "known_error": "We have no test on such magnets, and in our tests on 44 magnetic insulators of 3d metals HSE06 missed the measured gap by 0.7 eV on average."}, "notes": ["The least direct gap is taken within one spin.", "HSE06 with spin–orbit coupling isn't set up here for magnets.", "Spin–orbit coupling, which is left out, splits a partly filled f shell, and may change this gap markedly.", "Coordinates of k are in the reciprocal axes of the conventional cell.", "The remaining notes are on the crystal's structure and ground state.", "Few compounds of Pa have been made, so a missing competing phase is likelier than usual.", "r²SCAN leaves the 4f electron of trivalent Ce at the Fermi level, which can make an insulator a metal. A partly filled 4f shell has several states in r²SCAN, and a calculation can end in one that is up to 0.1 eV per atom above the lowest.", "DFT can miss strong correlation in the 5f bands of protactinium, so the real states at the Fermi level may be quite different.", "r²SCAN+rVV10 can give a metal moments that are too large, or that the real one lacks, and can choose the wrong order."], "caution": "The crystal's structure or ground state is in some doubt; see the notes after the results.", "structure": {"cell": {"a": 7.44, "b": 4.302, "c": 7.509, "beta": 109.16}, "sites": [["Sr", "1a", 0, 0, 0], ["Sr", "1e", 0.5, 0.5, 0], ["Ce", "1f", 0, 0.5, 0.5], ["Pa", "1g", 0.5, 0, 0.5], ["As", "2m", 0.2563, 0, 0.7232], ["As", "2n", 0.2721, 0.5, 0.2806]], "relaxed_in": "r²SCAN+rVV10", "starting_structure": "a calculated one from the Alexandria database"}, "values": {"band_gap_eV": 0.67, "gap_type": "between opposite spins", "valence_top_at": "zone-boundary point k = (0.5, 0, −0.5)", "conduction_bottom_at": "Γ", "least_direct_gap_eV": 0.76, "least_direct_gap_at": "Γ", "band_gap_with_spin_orbit_eV": null}, "ground_state": {"method": "r²SCAN+rVV10", "program": "dft", "energy_above_hull_meV_per_atom": 11, "band_gap_eV": 0.0, "band_gap_with_spin_orbit_eV": 0.0, "magnetic_order": "ferromagnetic", "kind_of_order_is_decided_in_this_method": false}, "notes_on_the_results": {"notes": ["The valence top is in the minority spin, and the conduction bottom in the other.", "The structure was relaxed as a metal's, since r²SCAN+rVV10 leaves it no gap.", "The remaining notes are on the crystal's structure and ground state.", "The magnetic order is undecided, since the lowest states are too close to rank with confidence."]}, "run_times": {"this_property": ["HSE06 single point with band energies, 3 runs (8 atoms, 80 k-points, bands at 5 k-points, spin-polarised): 6.7 to 9.6 min each on 16 vCPUs (Intel Xeon), summing to 23 min.", "PBEsol+U single point, 2 runs (8 atoms, 12 k-points, spin-polarised): 22 s to 1.9 min each on 4 vCPUs (Intel Xeon).", "PBEsol+U search for the lowest filling of the orbitals (8 atoms, 12 k-points, spin-polarised, light settings): 77 s on 4 vCPUs (Intel Xeon).", "Together these used 6.4 vCPU-hours."]}}